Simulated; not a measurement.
{"formula": "ErRu2Ge2", "space_group": "I4/mmm", "property": "optical response and colour of a metal", "method": {"name": "r²SCAN", "program": "our DFT code", "known_error": "In our tests on 21 metals, its reflectance near 633 nm missed the measured one by 4 percentage points in the median, but by 19 to 28 in copper, TiN and AuAl₂, and in an earlier test by 38 in VN."}, "notes": ["The spectrum is that of independent particles, without local fields or spin–orbit coupling. The free electrons' damping isn't calculated, but taken as 0.1 eV. The transitions between bands are smeared by 0.1 eV, and their lifetimes, which would smooth peaks and dips, are left out.", "A reflectance is a flat surface's at normal incidence, and the colour is that of its mirror reflection in daylight. They and ε are means over polarisations. The film is free-standing and has that mean ε, and the sunlight is AM1.5G. The sphere is far smaller than the wavelength, and a value for a range is a mean over photon energy.", "The 4f electrons of Er are held in the core, so every transition from or to them is missing.", "The lowest plasmon is taken as the first energy at which ε₁ rises through zero with an ε₂ under 2, or under 5 if that zero is sharp. The strongest peak of energy loss can lie far higher. Over 8 eV ε₁ often grazes zero, so the plasmon can be many eV wide, and another zero could have counted. Its energy hasn't been tested against measurement.", "The remaining notes are on the crystal's structure and ground state.", "Er is calculated as trivalent, with its 4f electrons held in the core, so their moment and levels are left out. Its PAW file is pslibrary's, regenerated with an added f projector that was set by agreement with VASP."], "structure": {"cell": {"a": 4.23, "c": 9.722}, "sites": [["Er", "2a", 0, 0, 0], ["Ru", "4d", 0, 0.5, 0.25], ["Ge", "4e", 0, 0, 0.3698]], "relaxed_in": "r²SCAN", "starting_structure": "a calculated one from the Materials Project"}, "values": {"unscreened_plasma_energy_of_free_electrons_eV": 4.35, "least_unscreened_plasma_energy_over_polarisations_eV": 3.82, "polarisation_of_plasmon_and_onset": "along c", "lowest_plasmon_eV": 15.69, "interband_onset_eV": null, "reflectance_percent": {"450 nm": 41, "550 nm": 43, "633 nm": 47, "650 nm": 47}, "permittivity_at_633_nm": {"ε1": 5.5, "ε2": 16}, "interband_ε2": {"0.5 eV": 28, "0.75 eV": 36, "1 eV": 20, "1.25 eV": 14, "1.5 eV": 10, "2 eV": 16, "3 eV": 9.5, "5 eV": 9.1}, "colour_CIELAB": {"L*": 72, "a*": 1, "b*": 3, "C*": 4}, "sunlight_absorbed_by_an_opaque_piece_percent": 50, "daylight_through_a_10_nm_film_percent": 30, "width_of_hyperbolic_range_eV": 0.0, "absorption_of_a_small_sphere_in_water_um2_per_um3": {"400 to 700 nm": 17, "700 to 1350 nm": 8.2}, "mean_interband_ε2_from_800_to_2500_nm": 22}, "ground_state": {"method": "r²SCAN", "program": "our DFT code", "energy_above_hull_meV_per_atom": 0, "magnetic_order_without_4f_moments": "none"}, "notes_on_the_results": {"notes": ["The free electrons' plasma energy is 4.35 eV (3.8 across c and 5.3 along c). The plasmon is given for light polarised along c, where the crystal conducts best. That polarisation's ε₁ first rises through zero at 2.16 eV, but with an ε₂ of 8.0 that is too damped to count as a plasmon. The lowest zero that is sharp, or has little loss, is the plasmon at 15.69 eV.", "Up to 8 eV, the mean ε₂ of the transitions between bands has local peaks of 39 at 0.7 eV, 16 at 2.0 eV, 11 at 4.4 eV and 10 at 7.4 eV. For light polarised along c, the ε₂ of the transitions between bands is already over 1 at 0.3 eV, the lowest energy that is looked at, so no onset is given. A clear window, in which it stays under 1 just above the plasmon, is looked for only where the plasmon lies under 5 eV.", "At 633 nm, by axis, ε is 8.8 + 20i across c and −1.1 + 9.5i along c. Depending on the polarisation, it reflects 48% across c and 44% along c, a contrast of 4 points.", "The absorption of a small sphere of it in water has no strong, clear peak between 0.5 and 5 eV, but rises to 48 μm² per μm³ by 5 eV. The sphere's plasmon needs ε₁ near −3.5 and a small ε₂.", "From 1.29 eV to 2.15 eV, ε₁ is negative for one polarisation and positive for another, and that is the widest of several such stretches. But to count as hyperbolic it has to be larger in size than ε₂ in both, and no such range is 0.05 eV wide. Within that stretch it comes nearest at 1.49 eV, where ε is 6.6 + 11i across c and −6.2 + 10i along c."]}, "run_times": {"this_property": ["Our DFT code, r²SCAN single point with independent-particle optics (5 atoms, 800 k-points, 42 empty bands): 6.7 min on 4 vCPUs (AMD EPYC)."]}}